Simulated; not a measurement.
{"material": "amorphous Y₀.₉Si₀.₁O₁.₅₅ on 4H-SiC", "family": "amorphous insulators on GaN and silicon carbide", "design": {"channel": "4H-SiC", "host": "Y", "guest": "Si", "share": 0.1, "nitrogen": 0}, "what": "one periodic stack of amorphous Y₀.₉Si₀.₁O₁.₅₅ and 4H-SiC(0001), with two interfaces", "formula": "Y34C120H24O71Si124", "method": "Quenched from the melt with the learned potential PET-MAD, and partly relaxed in r²SCAN with the channel's inner planes held. The barriers use this stack's line-up, HSE06 edges for the channel, and dielectric-dependent PBE0 edges for the vibrating glass. The channel is two mirrored halves, whose backs are capped with hydrogen and face each other across a gap.", "check_against_measurements": {"summary": "Barriers for holes were compared with 18 photoemission values from three groups, mostly of simple oxides on GaN. A change of insulator within one group's values was 0.63 eV off, against 1.03 eV for predicting no change, but among the metal oxides alone it was hardly better than predicting no change. Barriers for electrons failed the same check (1.6 eV off, no better than no change), and oxynitrides, the interface's own dipole and the other properties are unchecked.", "properties": {"barrier for holes": {"bar": "missed, with an error in a change of 0.63 eV, where 0.5 was allowed and predicting no change gives 1.03", "least_change_taken_as_resolved": "0.65 eV"}}, "failed": {"barrier for electrons": "an error in a change of 1.63 eV, against a bar of 0.50 and 1.60 for predicting no change"}}, "known_limit": "Against 12 measured cases on GaN and SiC, ten of this method's conduction edges were within about 0.8 eV, as often high as low. MgO's was about 3 eV too low, and that of an oxide of Al and Ti 1.5 eV too high. So a change in the barrier for electrons between insulators was no better than predicting none.", "caveats": ["By our own rule, a cell is partly crystallised if its cations' strongest Bragg peak is over half a perfect crystal's. Glassy ones have 0.15 to 0.4 of it, and some lie between.", "The hybrid's gaps of these glasses can miss those of real films by about 2 eV either way. Silica's is 9.9 eV against a measured 8.9 (Afanas'ev and Stesmans, 2000), and MgO's barriers on GaN are 2.3 eV for holes and 0.1 for electrons, against a measured 1.2 and 2.8 (Supardan and colleagues, 2019)."], "quench_ps": 13.8, "partly_crystallised": false, "strongest_bragg_peak_of_the_cations": 0.299, "barriers_ev": {"electrons": 0.661, "holes": 2.227}, "r2scan_gap_at_one_k_point_ev": 1.75, "largest_force_left_ev_angstrom": 0.342, "structure_from_learned_potential": {"lattice_angstrom": [[9.228, 5.328, 0.0], [-9.228, 5.328, 0.0], [0.0, 0.0, 45.055]], "sites_fractional": [["Si", 0.0029, 0.5046, 0.6084], ["Si", 0.1716, 0.8377, 0.6108], ["Si", 0.9984, 0.0041, 0.6107], ["Si", 0.1727, 0.3386, 0.6094], ["Si", 0.3347, 0.6728, 0.6094], ["Si", 0.3315, 0.1673, 0.6082], ["Si", 0.5022, 0.499, 0.6088], ["Si", 0.6613, 0.8336, 0.6079], ["Si", 0.5016, 0.0049, 0.6094], ["Si", 0.6723, 0.3407, 0.6085], ["Si", 0.8301, 0.6704, 0.6099], ["Si", 0.8343, 0.1693, 0.5996], ["C", 0.1681, 0.6704, 0.5948], ["C", 0.3349, 0.0028, 0.5946], ["C", 0.1646, 0.1687, 0.5951], ["C", 0.336, 0.5043, 0.595], ["C", 0.4989, 0.838, 0.5941], ["C", 0.5016, 0.3329, 0.5944], ["C", 0.6653, 0.6685, 0.5943], ["C", 0.8329, 0.0008, 0.5944], ["C", 0.6682, 0.1713, 0.5943], ["C", 0.8361, 0.5058, 0.5945], ["C", 0.0013, 0.8379, 0.5966], ["C", 0.0035, 0.3362, 0.5945], ["Si", 0.167, 0.6681, 0.5529], ["Si", 0.3331, 0.9997, 0.5528], ["Si", 0.1663, 0.1667, 0.5529], ["Si", 0.3342, 0.501, 0.5529], ["Si", 0.4988, 0.8334, 0.5526], ["Si", 0.5002, 0.3334, 0.5526], ["Si", 0.666, 0.6664, 0.5526], ["Si", 0.8336, 0.9992, 0.5517], ["Si", 0.6657, 0.1673, 0.5516], ["Si", 0.8338, 0.5019, 0.5527], ["Si", 0.0007, 0.8343, 0.5536], ["Si", 0.0016, 0.3345, 0.5517], ["C", 0.1667, 0.5, 0.5385], ["C", 0.3333, 0.8333, 0.5385], ["C", 0.1667, 1.0, 0.5385], ["C", 0.3333, 0.3333, 0.5385], ["C", 0.5, 0.6667, 0.5385], ["C", 0.5, 0.1667, 0.5385], ["C", 0.6667, 0.5, 0.5385], ["C", 0.8333, 0.8333, 0.5385], ["C", 0.6667, 1.0, 0.5385], ["C", 0.8333, 0.3333, 0.5385], ["C", 0.0, 0.6667, 0.5385], ["C", 0.0, 0.1667, 0.5385], ["Si", 0.1667, 0.5, 0.4965], ["Si", 0.3333, 0.8333, 0.4965], ["Si", 0.1667, 1.0, 0.4965], ["Si", 0.3333, 0.3333, 0.4965], ["Si", 0.5, 0.6667, 0.4965], ["Si", 0.5, 0.1667, 0.4965], ["Si", 0.6667, 0.5, 0.4965], ["Si", 0.8333, 0.8333, 0.4965], ["Si", 0.6667, 1.0, 0.4965], ["Si", 0.8333, 0.3333, 0.4965], ["Si", 0.0, 0.6667, 0.4965], ["Si", 0.0, 0.1667, 0.4965], ["C", 0.1667, 0.6667, 0.4825], ["C", 0.3333, 0.0, 0.4825], ["C", 0.1667, 0.1667, 0.4825], ["C", 0.3333, 0.5, 0.4825], ["C", 0.5, 0.8333, 0.4825], ["C", 0.5, 0.3333, 0.4825], ["C", 0.6667, 0.6667, 0.4825], ["C", 0.8333, 0.0, 0.4825], ["C", 0.6667, 0.1667, 0.4825], ["C", 0.8333, 0.5, 0.4825], ["C", 0.0, 0.8333, 0.4825], ["C", 0.0, 0.3333, 0.4825], ["Si", 0.1667, 0.6667, 0.4406], ["Si", 0.3333, 0.0, 0.4406], ["Si", 0.1667, 0.1667, 0.4406], ["Si", 0.3333, 0.5, 0.4406], ["Si", 0.5, 0.8333, 0.4406], ["Si", 0.5, 0.3333, 0.4406], ["Si", 0.6667, 0.6667, 0.4406], ["Si", 0.8333, 0.0, 0.4406], ["Si", 0.6667, 0.1667, 0.4406], ["Si", 0.8333, 0.5, 0.4406], ["Si", 0.0, 0.8333, 0.4406], ["Si", 0.0, 0.3333, 0.4406], ["C", 1.0, 0.5, 0.4267], ["C", 0.1667, 0.8333, 0.4267], ["C", 0.0, 0.0, 0.4267], ["C", 0.1667, 0.3333, 0.4267], ["C", 0.3333, 0.6667, 0.4267], ["C", 0.3333, 0.1667, 0.4267], ["C", 0.5, 0.5, 0.4267], ["C", 0.6667, 0.8333, 0.4267], ["C", 0.5, 1.0, 0.4267], ["C", 0.6667, 0.3333, 0.4267], ["C", 0.8333, 0.6667, 0.4267], ["C", 0.8333, 0.1667, 0.4267], ["Si", 1.0, 0.5, 0.3847], ["Si", 0.1667, 0.8333, 0.3847], ["Si", 0.0, 0.0, 0.3847], ["Si", 0.1667, 0.3333, 0.3847], ["Si", 0.3333, 0.6667, 0.3847], ["Si", 0.3333, 0.1667, 0.3847], ["Si", 0.5, 0.5, 0.3847], ["Si", 0.6667, 0.8333, 0.3847], ["Si", 0.5, 1.0, 0.3847], ["Si", 0.6667, 0.3333, 0.3847], ["Si", 0.8333, 0.6667, 0.3847], ["Si", 0.8333, 0.1667, 0.3847], ["C", 0.1667, 0.6667, 0.3707], ["C", 0.3333, 0.0, 0.3707], ["C", 0.1667, 0.1667, 0.3707], ["C", 0.3333, 0.5, 0.3707], ["C", 0.5, 0.8333, 0.3707], ["C", 0.5, 0.3333, 0.3707], ["C", 0.6667, 0.6667, 0.3707], ["C", 0.8333, 0.0, 0.3707], ["C", 0.6667, 0.1667, 0.3707], ["C", 0.8333, 0.5, 0.3707], ["C", 0.0, 0.8333, 0.3707], ["C", 0.0, 0.3333, 0.3707], ["H", 0.1667, 0.6667, 0.347], ["H", 0.3333, 0.0, 0.347], ["H", 0.1667, 0.1667, 0.347], ["H", 0.3333, 0.5, 0.347], ["H", 0.5, 0.8333, 0.347], ["H", 0.5, 0.3333, 0.347], ["H", 0.6667, 0.6667, 0.347], ["H", 0.8333, 0.0, 0.347], ["H", 0.6667, 0.1667, 0.347], ["H", 0.8333, 0.5, 0.347], ["H", 0.0, 0.8333, 0.347], ["H", 0.0, 0.3333, 0.347], ["Si", 0.999, 0.4973, 0.0003], ["Si", 0.1652, 0.8339, 0.0019], ["Si", 0.0063, 0.0034, 0.9992], ["Si", 0.1645, 0.3329, 1.0], ["Si", 0.3335, 0.6712, 0.0018], ["Si", 0.3367, 0.1728, 0.9995], ["Si", 0.4996, 0.505, 0.9989], ["Si", 0.6656, 0.839, 0.001], ["Si", 0.4922, 0.9952, 0.0005], ["Si", 0.669, 0.3399, 0.9973], ["Si", 0.8322, 0.6709, 0.0002], ["Si", 0.8263, 0.1639, 0.9985], ["C", 0.1654, 0.6673, 0.0147], ["C", 0.3309, 0.0028, 0.0142], ["C", 0.1696, 0.1699, 0.0139], ["C", 0.3318, 0.5019, 0.0131], ["C", 0.4987, 0.8351, 0.0156], ["C", 0.5024, 0.3389, 0.0128], ["C", 0.665, 0.6697, 0.0138], ["C", 0.8367, 0.003, 0.0133], ["C", 0.6615, 0.1671, 0.0121], ["C", 0.8336, 0.5028, 0.0134], ["C", 0.0, 0.8354, 0.014], ["C", 0.996, 0.3294, 0.0137], ["Si", 0.1662, 0.6666, 0.0564], ["Si", 0.3331, 0.0009, 0.0561], ["Si", 0.1671, 0.1672, 0.0558], ["Si", 0.3332, 0.5001, 0.0557], ["Si", 0.4999, 0.8337, 0.0567], ["Si", 0.5008, 0.3346, 0.0552], ["Si", 0.6661, 0.6667, 0.0558], ["Si", 0.8345, 0.001, 0.0555], ["Si", 0.6659, 0.1671, 0.0551], ["Si", 0.8329, 0.5001, 0.0555], ["Si", 0.9999, 0.8337, 0.056], ["Si", 0.9988, 0.332, 0.0556], ["C", 0.1667, 0.5, 0.0697], ["C", 0.3333, 0.8333, 0.0697], ["C", 0.1667, 1.0, 0.0697], ["C", 0.3333, 0.3333, 0.0697], ["C", 0.5, 0.6667, 0.0697], ["C", 0.5, 0.1667, 0.0697], ["C", 0.6667, 0.5, 0.0697], ["C", 0.8333, 0.8333, 0.0697], ["C", 0.6667, 1.0, 0.0697], ["C", 0.8333, 0.3333, 0.0697], ["C", 0.0, 0.6667, 0.0697], ["C", 0.0, 0.1667, 0.0697], ["Si", 0.1667, 0.5, 0.1118], ["Si", 0.3333, 0.8333, 0.1118], ["Si", 0.1667, 1.0, 0.1118], ["Si", 0.3333, 0.3333, 0.1118], ["Si", 0.5, 0.6667, 0.1118], ["Si", 0.5, 0.1667, 0.1118], ["Si", 0.6667, 0.5, 0.1118], ["Si", 0.8333, 0.8333, 0.1118], ["Si", 0.6667, 1.0, 0.1118], ["Si", 0.8333, 0.3333, 0.1118], ["Si", 0.0, 0.6667, 0.1118], ["Si", 0.0, 0.1667, 0.1118], ["C", 0.1667, 0.6667, 0.1258], ["C", 0.3333, 0.0, 0.1258], ["C", 0.1667, 0.1667, 0.1258], ["C", 0.3333, 0.5, 0.1258], ["C", 0.5, 0.8333, 0.1258], ["C", 0.5, 0.3333, 0.1258], ["C", 0.6667, 0.6667, 0.1258], ["C", 0.8333, 0.0, 0.1258], ["C", 0.6667, 0.1667, 0.1258], ["C", 0.8333, 0.5, 0.1258], ["C", 0.0, 0.8333, 0.1258], ["C", 0.0, 0.3333, 0.1258], ["Si", 0.1667, 0.6667, 0.1677], ["Si", 0.3333, 0.0, 0.1677], ["Si", 0.1667, 0.1667, 0.1677], ["Si", 0.3333, 0.5, 0.1677], ["Si", 0.5, 0.8333, 0.1677], ["Si", 0.5, 0.3333, 0.1677], ["Si", 0.6667, 0.6667, 0.1677], ["Si", 0.8333, 0.0, 0.1677], ["Si", 0.6667, 0.1667, 0.1677], ["Si", 0.8333, 0.5, 0.1677], ["Si", 0.0, 0.8333, 0.1677], ["Si", 0.0, 0.3333, 0.1677], ["C", 1.0, 0.5, 0.1815], ["C", 0.1667, 0.8333, 0.1815], ["C", 0.0, 0.0, 0.1815], ["C", 0.1667, 0.3333, 0.1815], ["C", 0.3333, 0.6667, 0.1815], ["C", 0.3333, 0.1667, 0.1815], ["C", 0.5, 0.5, 0.1815], ["C", 0.6667, 0.8333, 0.1815], ["C", 0.5, 1.0, 0.1815], ["C", 0.6667, 0.3333, 0.1815], ["C", 0.8333, 0.6667, 0.1815], ["C", 0.8333, 0.1667, 0.1815], ["Si", 1.0, 0.5, 0.2235], ["Si", 0.1667, 0.8333, 0.2235], ["Si", 0.0, 0.0, 0.2235], ["Si", 0.1667, 0.3333, 0.2235], ["Si", 0.3333, 0.6667, 0.2235], ["Si", 0.3333, 0.1667, 0.2235], ["Si", 0.5, 0.5, 0.2235], ["Si", 0.6667, 0.8333, 0.2235], ["Si", 0.5, 1.0, 0.2235], ["Si", 0.6667, 0.3333, 0.2235], ["Si", 0.8333, 0.6667, 0.2235], ["Si", 0.8333, 0.1667, 0.2235], ["C", 0.1667, 0.6667, 0.2375], ["C", 0.3333, 0.0, 0.2375], ["C", 0.1667, 0.1667, 0.2375], ["C", 0.3333, 0.5, 0.2375], ["C", 0.5, 0.8333, 0.2375], ["C", 0.5, 0.3333, 0.2375], ["C", 0.6667, 0.6667, 0.2375], ["C", 0.8333, 0.0, 0.2375], ["C", 0.6667, 0.1667, 0.2375], ["C", 0.8333, 0.5, 0.2375], ["C", 0.0, 0.8333, 0.2375], ["C", 0.0, 0.3333, 0.2375], ["H", 0.1667, 0.6667, 0.2613], ["H", 0.3333, 0.0, 0.2613], ["H", 0.1667, 0.1667, 0.2613], ["H", 0.3333, 0.5, 0.2613], ["H", 0.5, 0.8333, 0.2613], ["H", 0.5, 0.3333, 0.2613], ["H", 0.6667, 0.6667, 0.2613], ["H", 0.8333, 0.0, 0.2613], ["H", 0.6667, 0.1667, 0.2613], ["H", 0.8333, 0.5, 0.2613], ["H", 0.0, 0.8333, 0.2613], ["H", 0.0, 0.3333, 0.2613], ["O", 0.5165, 0.7553, 0.9083], ["O", 0.6996, 0.5448, 0.9086], ["O", 0.4848, 0.5379, 0.764], ["Y", 0.4058, 0.8722, 0.6798], ["O", 0.8234, 0.9343, 0.9141], ["O", 0.8149, 0.6659, 0.6458], ["O", 0.4738, 0.4343, 0.7055], ["O", 0.1743, 0.8321, 0.9643], ["O", 0.6849, 0.3471, 0.6447], ["O", 0.9659, 0.7633, 0.6916], ["Y", 0.2597, 0.2595, 0.8681], ["Y", 0.3743, 0.5346, 0.6746], ["O", 0.1957, 0.7586, 0.7175], ["O", 0.6841, 0.3674, 0.7094], ["Y", 0.4534, 0.6258, 0.866], ["O", 0.1722, 0.6639, 0.9233], ["Si", 0.607, 0.0058, 0.7893], ["Y", 0.5027, 0.2877, 0.6755], ["O", 0.3191, 0.1646, 0.6443], ["O", 0.7555, 0.7711, 0.7318], ["O", 0.3263, 0.4403, 0.833], ["O", 0.1168, 0.2216, 0.7725], ["Y", 0.6079, 0.9776, 0.9271], ["O", 0.3095, 0.9277, 0.8486], ["Y", 0.1602, 0.0024, 0.6762], ["Y", 0.2692, 0.7625, 0.8126], ["O", 0.5968, 0.1396, 0.7737], ["O", 0.6777, 0.1393, 0.8924], ["O", 0.0051, 0.685, 0.833], ["Y", 0.2133, 0.0189, 0.9298], ["O", 0.0039, 0.4908, 0.9648], ["O", 0.5194, 0.7406, 0.6962], ["Y", 0.7716, 0.3252, 0.8007], ["O", 0.3859, 0.1822, 0.8977], ["O", 0.3471, 0.18, 0.9629], ["Y", 0.5104, 0.4433, 0.8079], ["O", 0.6222, 0.6129, 0.8403], ["O", 0.9996, 0.8139, 0.9037], ["Y", 0.6697, 0.5301, 0.7387], ["O", 0.643, 0.0458, 0.8241], ["Si", 0.9408, 0.9229, 0.8921], ["O", 0.4599, 0.8534, 0.7827], ["Y", 0.5561, 0.7786, 0.743], ["O", 0.2012, 0.8876, 0.786], ["Y", 0.8765, 0.318, 0.8741], ["Y", 0.5114, 0.3549, 0.9299], ["Y", 0.0729, 0.5068, 0.7386], ["O", 0.3715, 0.2053, 0.7662], ["O", 0.9403, 0.5332, 0.8876], ["Y", 0.774, 0.8312, 0.6797], ["O", 0.0536, 0.3306, 0.9034], ["O", 0.706, 0.3594, 0.8467], ["Si", 0.2922, 0.7999, 0.9454], ["O", 0.8322, 0.6839, 0.964], ["O", 0.1783, 0.3491, 0.6455], ["Y", 0.866, 0.0202, 0.824], ["O", 0.9532, 0.9285, 0.7925], ["O", 0.1904, 0.85, 0.6468], ["O", 0.1286, 0.1554, 0.7078], ["O", 0.8697, 0.8767, 0.8598], ["O", 0.004, 0.4914, 0.6439], ["Y", 0.9486, 0.0206, 0.7452], ["Y", 0.9802, 0.1565, 0.9358], ["Y", 0.1294, 0.373, 0.8074], ["O", 0.9275, 0.3709, 0.7008], ["Y", 0.2074, 0.0897, 0.8012], ["O", 0.0912, 0.1566, 0.834], ["O", 0.8924, 0.3239, 0.7619], ["O", 0.0954, 0.9254, 0.7369], ["O", 0.9849, 0.0104, 0.6476], ["O", 0.0867, 0.0817, 0.8984], ["Y", 0.737, 0.1947, 0.7263], ["O", 0.9405, 0.6307, 0.7423], ["Si", 0.0492, 0.771, 0.7221], ["O", 0.5153, 0.0224, 0.645], ["Y", 0.161, 0.744, 0.8773], ["O", 0.4973, 0.5138, 0.962], ["O", 0.1616, 0.3288, 0.9634], ["Y", 0.4996, 0.1276, 0.8604], ["O", 0.4586, 0.9584, 0.9647], ["Y", 0.36, 0.0059, 0.7463], ["O", 0.6631, 0.8422, 0.6432], ["O", 0.0332, 0.0133, 0.9631], ["Y", 0.7981, 0.5932, 0.8612], ["Y", 0.8657, 0.514, 0.6735], ["O", 0.3931, 0.2257, 0.8329], ["O", 0.2685, 0.6482, 0.8542], ["Y", 0.668, 0.7072, 0.9338], ["Y", 0.9112, 0.5737, 0.934], ["O", 0.5009, 0.4808, 0.6447], ["O", 0.9199, 0.2782, 0.8285], ["O", 0.5267, 0.967, 0.7243], ["O", 0.33, 0.6851, 0.9647], ["O", 0.8078, 0.1487, 0.962], ["O", 0.3676, 0.0726, 0.6988], ["O", 0.3406, 0.6841, 0.6456], ["O", 0.2088, 0.4478, 0.7116], ["O", 0.8357, 0.0589, 0.7062], ["Y", 0.9568, 0.7305, 0.7895], ["Y", 0.2967, 0.3269, 0.7381], ["O", 0.3761, 0.4471, 0.8997], ["O", 0.7379, 0.9869, 0.7744], ["O", 0.6771, 0.358, 0.9609], ["O", 0.7315, 0.5055, 0.7863], ["Y", 0.0258, 0.253, 0.6826], ["Y", 0.2399, 0.4986, 0.929], ["O", 0.3492, 0.9141, 0.9167], ["O", 0.16, 0.5668, 0.7843], ["O", 0.655, 0.8496, 0.9655]]}, "structure_after_r2scan": {"lattice_angstrom": [[9.228, 5.328, 0.0], [-9.228, 5.328, 0.0], [0.0, 0.0, 45.055]], "sites_fractional": [["Si", 0.0017, 0.5019, 0.6079], ["Si", 0.1712, 0.8311, 0.6097], ["Si", 0.9979, 0.0005, 0.6102], ["Si", 0.169, 0.3331, 0.6091], ["Si", 0.3331, 0.6663, 0.6091], ["Si", 0.3275, 0.1614, 0.6077], ["Si", 0.4998, 0.495, 0.6092], ["Si", 0.6609, 0.8309, 0.6086], ["Si", 0.5005, 0.0005, 0.61], ["Si", 0.6701, 0.336, 0.6079], ["Si", 0.828, 0.6648, 0.6099], ["Si", 0.8327, 0.166, 0.5999], ["C", 0.1678, 0.6658, 0.5941], ["C", 0.3341, 0.9989, 0.5944], ["C", 0.1629, 0.1651, 0.5945], ["C", 0.334, 0.4993, 0.595], ["C", 0.498, 0.834, 0.5946], ["C", 0.499, 0.329, 0.5946], ["C", 0.6637, 0.6653, 0.5947], ["C", 0.8318, 0.9977, 0.5945], ["C", 0.6661, 0.1668, 0.5942], ["C", 0.8343, 0.5019, 0.5942], ["C", 0.0002, 0.8333, 0.5968], ["C", 0.0014, 0.3331, 0.5943], ["Si", 0.1671, 0.6672, 0.5526], ["Si", 0.3333, 0.9991, 0.5528], ["Si", 0.166, 0.1661, 0.5527], ["Si", 0.334, 0.5, 0.553], ["Si", 0.4986, 0.8328, 0.5529], ["Si", 0.4998, 0.3328, 0.5527], ["Si", 0.6655, 0.6658, 0.5529], ["Si", 0.8333, 0.9989, 0.5517], ["Si", 0.6654, 0.1663, 0.5516], ["Si", 0.8335, 0.5013, 0.5526], ["Si", 0.0005, 0.8334, 0.5537], ["Si", 0.001, 0.3338, 0.5516], ["C", 0.1667, 0.5, 0.5385], ["C", 0.3333, 0.8333, 0.5385], ["C", 0.1667, 1.0, 0.5385], ["C", 0.3333, 0.3333, 0.5385], ["C", 0.5, 0.6667, 0.5385], ["C", 0.5, 0.1667, 0.5385], ["C", 0.6667, 0.5, 0.5385], ["C", 0.8333, 0.8333, 0.5385], ["C", 0.6667, 1.0, 0.5385], ["C", 0.8333, 0.3333, 0.5385], ["C", 0.0, 0.6667, 0.5385], ["C", 0.0, 0.1667, 0.5385], ["Si", 0.1667, 0.5, 0.4965], ["Si", 0.3333, 0.8333, 0.4965], ["Si", 0.1667, 1.0, 0.4965], ["Si", 0.3333, 0.3333, 0.4965], ["Si", 0.5, 0.6667, 0.4965], ["Si", 0.5, 0.1667, 0.4965], ["Si", 0.6667, 0.5, 0.4965], ["Si", 0.8333, 0.8333, 0.4965], ["Si", 0.6667, 1.0, 0.4965], ["Si", 0.8333, 0.3333, 0.4965], ["Si", 0.0, 0.6667, 0.4965], ["Si", 0.0, 0.1667, 0.4965], ["C", 0.1667, 0.6667, 0.4825], ["C", 0.3333, 0.0, 0.4825], ["C", 0.1667, 0.1667, 0.4825], ["C", 0.3333, 0.5, 0.4825], ["C", 0.5, 0.8333, 0.4825], ["C", 0.5, 0.3333, 0.4825], ["C", 0.6667, 0.6667, 0.4825], ["C", 0.8333, 0.0, 0.4825], ["C", 0.6667, 0.1667, 0.4825], ["C", 0.8333, 0.5, 0.4825], ["C", 0.0, 0.8333, 0.4825], ["C", 0.0, 0.3333, 0.4825], ["Si", 0.1667, 0.6667, 0.4406], ["Si", 0.3333, 0.0, 0.4406], ["Si", 0.1667, 0.1667, 0.4406], ["Si", 0.3333, 0.5, 0.4406], ["Si", 0.5, 0.8333, 0.4406], ["Si", 0.5, 0.3333, 0.4406], ["Si", 0.6667, 0.6667, 0.4406], ["Si", 0.8333, 0.0, 0.4406], ["Si", 0.6667, 0.1667, 0.4406], ["Si", 0.8333, 0.5, 0.4406], ["Si", 0.0, 0.8333, 0.4406], ["Si", 0.0, 0.3333, 0.4406], ["C", 1.0, 0.5, 0.4267], ["C", 0.1667, 0.8333, 0.4267], ["C", 0.0, 0.0, 0.4267], ["C", 0.1667, 0.3333, 0.4267], ["C", 0.3333, 0.6667, 0.4267], ["C", 0.3333, 0.1667, 0.4267], ["C", 0.5, 0.5, 0.4267], ["C", 0.6667, 0.8333, 0.4267], ["C", 0.5, 1.0, 0.4267], ["C", 0.6667, 0.3333, 0.4267], ["C", 0.8333, 0.6667, 0.4267], ["C", 0.8333, 0.1667, 0.4267], ["Si", 1.0, 0.5, 0.3847], ["Si", 0.1667, 0.8333, 0.3847], ["Si", 0.0, 0.0, 0.3847], ["Si", 0.1667, 0.3333, 0.3847], ["Si", 0.3333, 0.6667, 0.3847], ["Si", 0.3333, 0.1667, 0.3847], ["Si", 0.5, 0.5, 0.3847], ["Si", 0.6667, 0.8333, 0.3847], ["Si", 0.5, 1.0, 0.3847], ["Si", 0.6667, 0.3333, 0.3847], ["Si", 0.8333, 0.6667, 0.3847], ["Si", 0.8333, 0.1667, 0.3847], ["C", 0.1667, 0.6667, 0.3707], ["C", 0.3333, 0.0, 0.3707], ["C", 0.1667, 0.1667, 0.3707], ["C", 0.3333, 0.5, 0.3707], ["C", 0.5, 0.8333, 0.3707], ["C", 0.5, 0.3333, 0.3707], ["C", 0.6667, 0.6667, 0.3707], ["C", 0.8333, 0.0, 0.3707], ["C", 0.6667, 0.1667, 0.3707], ["C", 0.8333, 0.5, 0.3707], ["C", 0.0, 0.8333, 0.3707], ["C", 0.0, 0.3333, 0.3707], ["H", 0.1667, 0.6667, 0.347], ["H", 0.3333, 0.0, 0.347], ["H", 0.1667, 0.1667, 0.347], ["H", 0.3333, 0.5, 0.347], ["H", 0.5, 0.8333, 0.347], ["H", 0.5, 0.3333, 0.347], ["H", 0.6667, 0.6667, 0.347], ["H", 0.8333, 0.0, 0.347], ["H", 0.6667, 0.1667, 0.347], ["H", 0.8333, 0.5, 0.347], ["H", 0.0, 0.8333, 0.347], ["H", 0.0, 0.3333, 0.347], ["Si", 0.9996, 0.4961, 0.0004], ["Si", 0.1665, 0.8318, 0.0018], ["Si", 0.0077, 0.0018, 0.9991], ["Si", 0.1658, 0.3325, 0.9993], ["Si", 0.3346, 0.6691, 0.0017], ["Si", 0.3378, 0.1716, 0.9997], ["Si", 0.5001, 0.5028, 0.9988], ["Si", 0.6666, 0.8367, 0.0008], ["Si", 0.4932, 0.9936, 0.0003], ["Si", 0.6703, 0.3382, 0.9975], ["Si", 0.8328, 0.6689, 0.0], ["Si", 0.8283, 0.1624, 0.9981], ["C", 0.1667, 0.6658, 0.0146], ["C", 0.332, 0.0014, 0.014], ["C", 0.1704, 0.1693, 0.0137], ["C", 0.3327, 0.5004, 0.013], ["C", 0.4999, 0.8337, 0.0153], ["C", 0.5035, 0.3375, 0.013], ["C", 0.6656, 0.668, 0.0137], ["C", 0.8374, 0.0012, 0.0131], ["C", 0.663, 0.1654, 0.0117], ["C", 0.8344, 0.5016, 0.0136], ["C", 0.0012, 0.8337, 0.0138], ["C", 0.9972, 0.3283, 0.0134], ["Si", 0.1663, 0.6663, 0.0563], ["Si", 0.3332, 0.0006, 0.056], ["Si", 0.1672, 0.1672, 0.0556], ["Si", 0.3331, 0.4998, 0.0556], ["Si", 0.5, 0.8334, 0.0565], ["Si", 0.501, 0.3344, 0.0552], ["Si", 0.6661, 0.6664, 0.0556], ["Si", 0.8347, 0.0006, 0.0553], ["Si", 0.666, 0.1666, 0.0549], ["Si", 0.833, 0.5, 0.0555], ["Si", 0.0, 0.8334, 0.0559], ["Si", 0.999, 0.3315, 0.0554], ["C", 0.1667, 0.5, 0.0697], ["C", 0.3333, 0.8333, 0.0697], ["C", 0.1667, 1.0, 0.0697], ["C", 0.3333, 0.3333, 0.0697], ["C", 0.5, 0.6667, 0.0697], ["C", 0.5, 0.1667, 0.0697], ["C", 0.6667, 0.5, 0.0697], ["C", 0.8333, 0.8333, 0.0697], ["C", 0.6667, 1.0, 0.0697], ["C", 0.8333, 0.3333, 0.0697], ["C", 0.0, 0.6667, 0.0697], ["C", 0.0, 0.1667, 0.0697], ["Si", 0.1667, 0.5, 0.1118], ["Si", 0.3333, 0.8333, 0.1118], ["Si", 0.1667, 1.0, 0.1118], ["Si", 0.3333, 0.3333, 0.1118], ["Si", 0.5, 0.6667, 0.1118], ["Si", 0.5, 0.1667, 0.1118], ["Si", 0.6667, 0.5, 0.1118], ["Si", 0.8333, 0.8333, 0.1118], ["Si", 0.6667, 1.0, 0.1118], ["Si", 0.8333, 0.3333, 0.1118], ["Si", 0.0, 0.6667, 0.1118], ["Si", 0.0, 0.1667, 0.1118], ["C", 0.1667, 0.6667, 0.1258], ["C", 0.3333, 0.0, 0.1258], ["C", 0.1667, 0.1667, 0.1258], ["C", 0.3333, 0.5, 0.1258], ["C", 0.5, 0.8333, 0.1258], ["C", 0.5, 0.3333, 0.1258], ["C", 0.6667, 0.6667, 0.1258], ["C", 0.8333, 0.0, 0.1258], ["C", 0.6667, 0.1667, 0.1258], ["C", 0.8333, 0.5, 0.1258], ["C", 0.0, 0.8333, 0.1258], ["C", 0.0, 0.3333, 0.1258], ["Si", 0.1667, 0.6667, 0.1677], ["Si", 0.3333, 0.0, 0.1677], ["Si", 0.1667, 0.1667, 0.1677], ["Si", 0.3333, 0.5, 0.1677], ["Si", 0.5, 0.8333, 0.1677], ["Si", 0.5, 0.3333, 0.1677], ["Si", 0.6667, 0.6667, 0.1677], ["Si", 0.8333, 0.0, 0.1677], ["Si", 0.6667, 0.1667, 0.1677], ["Si", 0.8333, 0.5, 0.1677], ["Si", 0.0, 0.8333, 0.1677], ["Si", 0.0, 0.3333, 0.1677], ["C", 1.0, 0.5, 0.1815], ["C", 0.1667, 0.8333, 0.1815], ["C", 0.0, 0.0, 0.1815], ["C", 0.1667, 0.3333, 0.1815], ["C", 0.3333, 0.6667, 0.1815], ["C", 0.3333, 0.1667, 0.1815], ["C", 0.5, 0.5, 0.1815], ["C", 0.6667, 0.8333, 0.1815], ["C", 0.5, 1.0, 0.1815], ["C", 0.6667, 0.3333, 0.1815], ["C", 0.8333, 0.6667, 0.1815], ["C", 0.8333, 0.1667, 0.1815], ["Si", 1.0, 0.5, 0.2235], ["Si", 0.1667, 0.8333, 0.2235], ["Si", 0.0, 0.0, 0.2235], ["Si", 0.1667, 0.3333, 0.2235], ["Si", 0.3333, 0.6667, 0.2235], ["Si", 0.3333, 0.1667, 0.2235], ["Si", 0.5, 0.5, 0.2235], ["Si", 0.6667, 0.8333, 0.2235], ["Si", 0.5, 1.0, 0.2235], ["Si", 0.6667, 0.3333, 0.2235], ["Si", 0.8333, 0.6667, 0.2235], ["Si", 0.8333, 0.1667, 0.2235], ["C", 0.1667, 0.6667, 0.2375], ["C", 0.3333, 0.0, 0.2375], ["C", 0.1667, 0.1667, 0.2375], ["C", 0.3333, 0.5, 0.2375], ["C", 0.5, 0.8333, 0.2375], ["C", 0.5, 0.3333, 0.2375], ["C", 0.6667, 0.6667, 0.2375], ["C", 0.8333, 0.0, 0.2375], ["C", 0.6667, 0.1667, 0.2375], ["C", 0.8333, 0.5, 0.2375], ["C", 0.0, 0.8333, 0.2375], ["C", 0.0, 0.3333, 0.2375], ["H", 0.1667, 0.6667, 0.2613], ["H", 0.3333, 0.0, 0.2613], ["H", 0.1667, 0.1667, 0.2613], ["H", 0.3333, 0.5, 0.2613], ["H", 0.5, 0.8333, 0.2613], ["H", 0.5, 0.3333, 0.2613], ["H", 0.6667, 0.6667, 0.2613], ["H", 0.8333, 0.0, 0.2613], ["H", 0.6667, 0.1667, 0.2613], ["H", 0.8333, 0.5, 0.2613], ["H", 0.0, 0.8333, 0.2613], ["H", 0.0, 0.3333, 0.2613], ["O", 0.5183, 0.7507, 0.9081], ["O", 0.7061, 0.5397, 0.9082], ["O", 0.4663, 0.4976, 0.7633], ["Y", 0.3904, 0.8464, 0.6787], ["O", 0.8287, 0.9245, 0.9137], ["O", 0.8089, 0.6528, 0.6458], ["O", 0.4538, 0.4003, 0.705], ["O", 0.1775, 0.8273, 0.9642], ["O", 0.6799, 0.3369, 0.6441], ["O", 0.9565, 0.7405, 0.691], ["Y", 0.2632, 0.2606, 0.8693], ["Y", 0.3561, 0.5093, 0.6755], ["O", 0.1928, 0.7443, 0.7142], ["O", 0.6704, 0.3401, 0.7065], ["Y", 0.4752, 0.6466, 0.8631], ["O", 0.1757, 0.6572, 0.9232], ["Si", 0.5821, 0.9217, 0.8033], ["Y", 0.4908, 0.2658, 0.6739], ["O", 0.3067, 0.1483, 0.6438], ["O", 0.7393, 0.7332, 0.7333], ["O", 0.3176, 0.4345, 0.8315], ["O", 0.0746, 0.2268, 0.764], ["Y", 0.6122, 0.9712, 0.9279], ["O", 0.2864, 0.9236, 0.8472], ["Y", 0.1498, 0.973, 0.6745], ["Y", 0.2304, 0.6928, 0.8129], ["O", 0.5623, 0.0647, 0.8059], ["O", 0.6799, 0.1298, 0.8926], ["O", 0.0031, 0.6632, 0.8316], ["Y", 0.2211, 0.0161, 0.9309], ["O", 0.0023, 0.488, 0.9649], ["O", 0.5061, 0.7157, 0.6975], ["Y", 0.7566, 0.2845, 0.8004], ["O", 0.3905, 0.1788, 0.898], ["O", 0.3511, 0.1799, 0.9631], ["Y", 0.4994, 0.4236, 0.8081], ["O", 0.6229, 0.5912, 0.8392], ["O", 0.0129, 0.8068, 0.9087], ["Y", 0.6523, 0.4936, 0.7381], ["O", 0.6144, 0.8809, 0.8364], ["Si", 0.9496, 0.9068, 0.8945], ["O", 0.4394, 0.7826, 0.7882], ["Y", 0.5455, 0.7525, 0.7455], ["O", 0.1947, 0.835, 0.7855], ["Y", 0.8763, 0.3017, 0.8737], ["Y", 0.5166, 0.352, 0.9302], ["Y", 0.0261, 0.4186, 0.7403], ["O", 0.332, 0.151, 0.7692], ["O", 0.9426, 0.5205, 0.8875], ["Y", 0.7521, 0.797, 0.6808], ["O", 0.0696, 0.3205, 0.9006], ["O", 0.7101, 0.3371, 0.8471], ["Si", 0.2944, 0.7942, 0.9452], ["O", 0.8309, 0.6785, 0.9639], ["O", 0.168, 0.3349, 0.6453], ["Y", 0.8602, 0.9698, 0.8266], ["O", 0.9589, 0.8995, 0.7934], ["O", 0.1918, 0.834, 0.6457], ["O", 0.1126, 0.1073, 0.7093], ["O", 0.8862, 0.8411, 0.8624], ["O", 0.0062, 0.4956, 0.6433], ["Y", 0.9371, 0.9874, 0.7468], ["Y", 0.9872, 0.1535, 0.9354], ["Y", 0.1089, 0.319, 0.8083], ["O", 0.9086, 0.3221, 0.6964], ["Y", 0.217, 0.0272, 0.8118], ["O", 0.0966, 0.129, 0.8333], ["O", 0.81, 0.2516, 0.7561], ["O", 0.0641, 0.8675, 0.7409], ["O", 0.9875, 0.007, 0.6472], ["O", 0.0926, 0.0697, 0.8982], ["Y", 0.7047, 0.1495, 0.7168], ["O", 0.9289, 0.5784, 0.7377], ["Si", 0.0357, 0.7313, 0.7207], ["O", 0.5126, 0.0153, 0.6461], ["Y", 0.159, 0.7385, 0.8781], ["O", 0.4978, 0.5095, 0.9618], ["O", 0.1646, 0.3297, 0.9624], ["Y", 0.4975, 0.1148, 0.8611], ["O", 0.4599, 0.9558, 0.9642], ["Y", 0.3244, 0.9611, 0.7459], ["O", 0.6646, 0.8421, 0.644], ["O", 0.0366, 0.0118, 0.963], ["Y", 0.7958, 0.5717, 0.8605], ["Y", 0.8589, 0.4928, 0.6734], ["O", 0.3971, 0.2207, 0.8354], ["O", 0.2714, 0.6444, 0.8578], ["Y", 0.6668, 0.6987, 0.9336], ["Y", 0.9134, 0.5706, 0.934], ["O", 0.4953, 0.4745, 0.6452], ["O", 0.8922, 0.2173, 0.8288], ["O", 0.5079, 0.938, 0.7291], ["O", 0.3331, 0.6811, 0.9644], ["O", 0.8135, 0.1452, 0.9614], ["O", 0.3575, 0.0475, 0.6983], ["O", 0.3383, 0.6692, 0.6454], ["O", 0.1865, 0.403, 0.711], ["O", 0.8183, 0.0145, 0.706], ["Y", 0.9489, 0.6934, 0.7863], ["Y", 0.2799, 0.2892, 0.7383], ["O", 0.3931, 0.4523, 0.8984], ["O", 0.7184, 0.9416, 0.782], ["O", 0.6786, 0.3545, 0.9611], ["O", 0.7177, 0.47, 0.7851], ["Y", 0.017, 0.2069, 0.6813], ["Y", 0.2531, 0.4991, 0.927], ["O", 0.3511, 0.9072, 0.916], ["O", 0.0775, 0.4948, 0.7882], ["O", 0.6571, 0.8441, 0.965]]}, "definitions": "The barrier for holes is the channel's valence edge less the insulator's, and that for electrons is the insulator's conduction edge less the channel's. By our own rule, the glass's valence edge passes over one filled level for every 20 anions, which in oxides usually puts it 0.2 to 0.7 eV under the highest, and with nitrogen can put it further. Its conduction edge passes over up to as many empty levels that are spread over fewer than ten atoms.", "run_times": ["r²SCAN and HSE06 on the channel's crystal (8 atoms): 8 s on 16 vCPUs (Intel Xeon).", "melt, quench and vibrations of the glass with PET-MAD, 6 runs (102 atoms): 940 to 2,115 s each on 4 vCPUs (AMD EPYC, Intel Xeon).", "r²SCAN relaxation of the glass in the DFT code, 6 runs (102 atoms): 167 to 469 s each on 16 vCPUs (AMD EPYC, Intel Xeon).", "levels of the glass in the DFT code, once with HSE06 and twice with dielectric-dependent PBE0, 6 runs (102 atoms): 212 to 444 s each on 16 vCPUs (AMD EPYC, Intel Xeon).", "melt and quench of the insulator on the channel with PET-MAD, 10 runs (277 atoms): 770 to 5,447 s each on 16 vCPUs (AMD EPYC, Intel Xeon).", "r²SCAN relaxation of the stack in the DFT code, 10 runs (373 atoms): 178 to 652 s each on 16 vCPUs (AMD EPYC, Intel Xeon)."]}